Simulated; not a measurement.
{"material": "amorphous SiO₂/largely crystalline HfO₂ with an oxide layer of 50% Ce and 50% W", "family": "dipole layers between amorphous silica and largely crystalline hafnia", "design": {"dopant": "Ce", "codopant": "W", "share": 50}, "added_cations_1e14_per_cm2": {"Ce": 3.63, "W": 3.63}, "method": "Learned potentials made this structure. NEP89 quenched the two films, and PET-MAD relaxed them, and then, with every mass set to 25 u, melted the middle of the stack at 5000 K, held it at 3200 K for 4.5 ps, cooled it to 1400 K in 9 ps and then to 100 K, and relaxed it. r²SCAN at 500 eV (PAW, Γ point, dipole correction) then relaxed it for up to 12 steps, towards 0.12 eV/Å. Atoms tagged 0 stayed where the potentials put them, and those tagged 2 moved as one body. The undoped stacks' and crystalline oxides' values were calculated beforehand in the DFT code, with the same PAW files. A threshold shift is the vacuum step of a blank, which is the same stack with a layer of HfO₂, less this stack's.", "check_against_measurements": "This method missed its check: for six elements, differences between mean shifts were 0.32 V off, where 0.25 was allowed and predicting no change gives 0.44. That supports a large change's direction, and not its size. The other quantities are unchecked. No measured shift was compared for Ce. No measured shift was compared for W.", "limits": "There is no silicon channel, gate metal or fixed charge, and the layer was put at the interface by hand. The potentials have no explicit long-range electrostatics. PET-MAD's energies favour large dipoles more than r²SCAN's do, so it probably exaggerates differences between layers. The slab's free faces can set its gap. The melt's height is fixed by an assumed volume for each oxide, which the added thickness mostly repeats.", "note": "This is one small glass. Its step scatters from glass to glass by 0.6 to 1.2 V, depending on the layer, so only the mean of many is a prediction. A state's shares are as the DFT code divides it among the atoms, and another division would give other shares.", "zero_of_the_shifts": "The blank only adds HfO₂ to HfO₂, which should shift nothing, yet its vacuum step lies 0.26 ± 0.05 V from that of the stack with no layer, for an unknown cause. So the zero of these shifts is unsure by about that much, and those from the blank were mostly more negative than the measured ones.", "threshold_shift_of_all_cells_V": {"mean": -0.465, "standard_error": 0.059, "cells": 124, "mean_from_the_stack_with_no_layer": -0.196}, "r2SCAN": {"vacuum_step_hafnia_less_silica_eV": -1.19, "slab_gap_eV": 1.27, "highest_filled_state_shares": {"Si": 0.0, "O": 0.95, "Hf": 0.05, "Ce": 0.0, "W": 0.0}, "lowest_empty_state_shares": {"Si": 0.0, "O": 0.04, "Hf": 0.0, "Ce": 0.96, "W": 0.0}, "threshold_shift_V": -0.183, "largest_force_left_eV_per_angstrom": 0.113, "dopants": {"Ce": {"effective_coordination_number": 5.04, "oxygen_bond_angstrom": 2.215, "share_of_its_oxygens_on_Si": 0.33, "share_of_its_oxygens_on_Hf": 0.22}, "W": {"effective_coordination_number": 4.7, "oxygen_bond_angstrom": 1.846, "share_of_its_oxygens_on_Si": 0.1, "share_of_its_oxygens_on_Hf": 0.55}}, "Si_O_Si_bridges": 42, "oxygens_on_one_Si": 12, "O_O_bonds": 0}, "structure_from_the_learned_potentials": {"cell_angstrom": [10.5, 10.5, 30.0], "elements": "Si Si Si O Si O Si O O O O Si Si Si Si O O Si O Si Si O O Si O Si O O Si O O Si O Si O Si Si O Si Si Si O O O O O O O O Si O O O O Si O O O O O O O O O O O O O O O O O O Hf Hf O O O O O O O O O Hf O O O O O O O O Hf O O O Hf O Hf O O Hf O Hf Hf Hf O O O Hf O O Hf Hf O O Hf O O Hf Hf O O O Hf Hf O O Hf Hf O Hf O O O O Hf Hf O O Hf O O O Ce W O O O O O O W O O O Ce O O O Ce O O O O O O W Ce O W", "tags": "1011110001110111010111011010011010000100011100000101010010010000010101112111121121112221222121112212112211222222221122221121211112112121121212211111111111111111111111111111", "positions_angstrom": [[2.983, 5.454, 11.111], [4.583, 10.281, 6.183], [5.759, 5.924, 11.178], [3.345, 0.194, 12.736], [0.17, 8.72, 11.87], [8.334, 3.744, 10.129], [7.96, 3.932, 8.569], [3.571, 0.845, 5.425], [2.392, 4.998, 7.687], [0.786, 3.702, 14.067], [5.781, 6.74, 9.767], [2.05, 5.516, 16.754], [2.43, 1.911, 5.942], [3.187, 1.319, 11.54], [4.767, 3.26, 10.4], [3.016, 0.792, 9.997], [4.439, 0.126, 7.786], [1.037, 3.534, 12.453], [9.932, 1.533, 7.441], [8.581, 6.691, 12.051], [8.894, 2.45, 10.947], [4.291, 6.041, 11.943], [4.771, 2.489, 8.964], [0.501, 0.106, 13.959], [5.902, 4.323, 10.831], [3.667, 1.329, 8.587], [2.874, 6.557, 9.929], [2.744, 3.464, 5.514], [8.448, 7.494, 6.74], [2.165, 5.308, 20.719], [2.005, 2.326, 11.94], [3.612, 7.319, 6.47], [1.701, 4.99, 11.99], [7.721, 10.218, 6.001], [0.664, 5.128, 5.821], [2.115, 6.365, 8.518], [6.062, 6.389, 8.208], [7.904, 1.809, 12.05], [2.249, 4.91, 6.062], [8.604, 1.15, 8.295], [9.87, 1.815, 5.837], [3.397, 4.103, 10.329], [0.097, 8.579, 10.249], [8.95, 6.552, 10.453], [9.361, 3.34, 5.5], [0.924, 1.578, 5.373], [7.606, 2.42, 8.11], [9.434, 7.773, 8.018], [8.337, 8.736, 5.699], [9.99, 7.295, 9.445], [4.711, 6.505, 7.348], [4.631, 2.104, 11.531], [7.852, 10.403, 7.614], [9.19, 8.198, 12.423], [9.651, 4.77, 6.244], [9.295, 4.494, 7.816], [0.6, 6.227, 9.029], [6.132, 10.405, 5.656], [3.072, 6.178, 5.414], [9.239, 5.697, 13.135], [4.128, 8.732, 5.884], [7.008, 7.414, 7.434], [8.808, 6.131, 5.909], [6.715, 4.896, 8.198], [2.352, 7.602, 7.48], [0.308, 10.285, 12.366], [8.712, 0.802, 5.258], [1.449, 7.903, 12.437], [2.51, 1.845, 7.569], [9.076, 1.2, 9.856], [6.956, 6.481, 12.094], [10.179, 3.085, 11.697], [8.672, 1.626, 24.669], [3.598, 6.798, 20.603], [8.256, 10.341, 20.605], [7.232, 3.069, 18.74], [5.009, 7.21, 19.156], [8.642, 3.377, 22.714], [3.307, 9.825, 15.512], [1.608, 0.227, 19.618], [0.987, 8.612, 24.742], [4.555, 8.679, 21.143], [7.409, 5.209, 20.526], [4.619, 5.108, 21.116], [4.796, 5.114, 23.198], [8.675, 8.618, 24.678], [8.639, 10.366, 22.722], [1.614, 3.041, 19.663], [5.916, 3.368, 22.902], [3.426, 1.619, 24.681], [8.644, 6.876, 22.713], [4.291, 1.54, 21.017], [0.672, 6.871, 22.913], [3.382, 3.52, 20.571], [7.129, 1.596, 20.714], [9.902, 5.096, 21.094], [3.427, 8.61, 24.669], [7.386, 6.868, 24.295], [3.094, 4.424, 16.207], [10.052, 5.122, 23.2], [9.719, 3.529, 19.087], [3.469, 1.638, 16.287], [7.38, 3.372, 24.295], [3.392, 6.848, 22.721], [0.149, 1.69, 19.039], [3.331, 10.208, 20.627], [10.052, 8.617, 23.211], [3.386, 10.371, 22.724], [3.387, 3.359, 22.715], [3.425, 5.105, 24.675], [10.052, 1.62, 23.207], [0.985, 1.62, 24.737], [0.982, 5.12, 24.733], [7.383, 10.37, 24.303], [8.562, 6.776, 20.556], [9.81, 8.722, 21.106], [0.664, 3.37, 22.916], [2.136, 10.366, 24.312], [6.236, 8.615, 24.726], [0.665, 10.367, 22.929], [8.274, 3.444, 20.527], [0.68, 4.983, 19.415], [6.231, 5.119, 24.724], [7.333, 6.738, 14.976], [8.672, 5.126, 24.665], [1.852, 2.957, 15.69], [5.715, 1.675, 19.119], [1.211, 1.567, 17.237], [7.285, 8.433, 20.631], [2.135, 6.862, 24.305], [0.541, 8.722, 19.453], [2.216, 8.343, 20.412], [4.795, 1.619, 23.204], [9.565, 10.163, 18.965], [6.233, 1.625, 24.728], [6.734, 10.166, 19.036], [8.161, 4.35, 16.513], [4.803, 8.614, 23.202], [2.63, 0.102, 17.376], [5.911, 10.369, 22.918], [9.721, 1.527, 20.927], [2.136, 3.366, 24.303], [5.918, 6.864, 22.904], [0.761, 9.2, 14.742], [7.657, 9.548, 15.59], [7.578, 0.533, 13.687], [7.714, 2.59, 16.855], [5.504, 0.845, 14.397], [0.67, 4.522, 16.79], [4.457, 3.17, 19.016], [1.727, 6.603, 15.58], [2.194, 6.019, 18.273], [1.595, 1.158, 14.461], [3.767, 1.011, 14.493], [9.59, 0.524, 14.613], [10.229, 6.858, 19.251], [9.588, 7.426, 16.22], [9.646, 9.472, 16.461], [9.105, 1.568, 17.347], [6.142, 1.664, 17.101], [5.901, 8.508, 16.993], [9.498, 5.578, 15.282], [4.663, 7.482, 14.874], [7.653, 2.242, 15.069], [4.113, 0.05, 18.752], [7.77, 7.292, 18.476], [3.475, 2.716, 14.119], [6.43, 8.994, 13.468], [6.365, 8.317, 18.751], [2.609, 7.991, 14.255], [1.194, 9.134, 17.52], [6.344, 8.156, 15.054]]}, "structure_after_r2SCAN": {"cell_angstrom": [10.5, 10.5, 30.0], "elements": "Si Si Si O Si O Si O O O O Si Si Si Si O O Si O Si Si O O Si O Si O O Si O O Si O Si O Si Si O Si Si Si O O O O O O O O Si O O O O Si O O O O O O O O O O O O O O O O O O Hf Hf O O O O O O O O O Hf O O O O O O O O Hf O O O Hf O Hf O O Hf O Hf Hf Hf O O O Hf O O Hf Hf O O Hf O O Hf Hf O O O Hf Hf O O Hf Hf O Hf O O O O Hf Hf O O Hf O O O Ce W O O O O O O W O O O Ce O O O Ce O O O O O O W Ce O W", "tags": "1011110001110111010111011010011010000100011100000101010010010000010101112111121121112221222121112212112211222222221122221121211112112121121212211111111111111111111111111111", "positions_angstrom": [[2.975, 5.437, 11.105], [4.583, 10.281, 6.183], [5.75, 5.894, 11.162], [3.256, 0.176, 12.685], [0.084, 8.747, 11.803], [8.347, 3.763, 10.124], [7.96, 3.932, 8.569], [3.571, 0.845, 5.425], [2.392, 4.998, 7.687], [0.768, 3.69, 14.078], [5.774, 6.732, 9.766], [1.926, 5.438, 16.801], [2.43, 1.911, 5.942], [3.148, 1.327, 11.522], [4.755, 3.246, 10.4], [2.992, 0.8, 9.984], [4.439, 0.126, 7.786], [1.013, 3.54, 12.461], [9.932, 1.533, 7.441], [8.564, 6.686, 12.022], [8.881, 2.461, 10.934], [4.288, 6.004, 11.93], [4.771, 2.489, 8.964], [0.326, 0.127, 13.854], [5.899, 4.298, 10.818], [3.667, 1.329, 8.587], [2.869, 6.548, 9.932], [2.744, 3.464, 5.514], [8.448, 7.494, 6.74], [1.829, 4.984, 20.59], [1.99, 2.354, 11.935], [3.612, 7.319, 6.47], [1.689, 4.995, 12.0], [7.721, 10.218, 6.001], [0.664, 5.128, 5.821], [2.115, 6.365, 8.518], [6.062, 6.389, 8.208], [7.818, 1.84, 11.981], [2.249, 4.91, 6.062], [8.604, 1.15, 8.295], [9.87, 1.815, 5.837], [3.382, 4.086, 10.327], [0.062, 8.593, 10.195], [8.956, 6.526, 10.437], [9.361, 3.34, 5.5], [0.924, 1.578, 5.373], [7.606, 2.42, 8.11], [9.434, 7.773, 8.018], [8.337, 8.736, 5.699], [9.985, 7.278, 9.429], [4.711, 6.505, 7.348], [4.605, 2.092, 11.538], [7.852, 10.403, 7.614], [9.109, 8.223, 12.356], [9.651, 4.77, 6.244], [9.295, 4.494, 7.816], [0.602, 6.216, 9.03], [6.132, 10.405, 5.656], [3.072, 6.178, 5.414], [9.256, 5.747, 13.137], [4.128, 8.732, 5.884], [7.008, 7.414, 7.434], [8.808, 6.131, 5.909], [6.715, 4.896, 8.198], [2.352, 7.602, 7.48], [0.215, 10.315, 12.259], [8.712, 0.802, 5.258], [1.34, 7.907, 12.396], [2.51, 1.845, 7.569], [9.077, 1.206, 9.857], [6.958, 6.428, 12.072], [10.141, 3.074, 11.739], [8.363, 1.346, 24.444], [3.245, 6.503, 20.296], [7.985, 10.089, 20.391], [6.898, 2.923, 18.541], [4.672, 7.002, 18.855], [8.333, 3.097, 22.49], [3.058, 9.703, 15.435], [1.386, -0.006, 19.379], [0.678, 8.332, 24.518], [4.268, 8.377, 20.899], [7.086, 4.966, 20.38], [4.3, 4.853, 20.859], [4.488, 4.834, 22.974], [8.367, 8.338, 24.454], [8.33, 10.086, 22.498], [1.343, 2.778, 19.444], [5.607, 3.088, 22.678], [3.117, 1.339, 24.456], [8.336, 6.596, 22.489], [4.032, 1.269, 20.813], [0.363, 6.591, 22.689], [3.101, 3.239, 20.375], [6.874, 1.368, 20.489], [9.574, 4.826, 20.868], [3.119, 8.33, 24.444], [7.077, 6.588, 24.07], [2.949, 4.348, 16.226], [9.743, 4.842, 22.976], [9.425, 3.26, 18.916], [3.225, 1.489, 16.292], [7.072, 3.092, 24.07], [3.084, 6.568, 22.496], [-0.124, 1.458, 18.888], [3.071, 9.914, 20.437], [9.743, 8.337, 22.987], [3.078, 10.091, 22.5], [3.078, 3.079, 22.49], [3.117, 4.825, 24.45], [9.744, 1.34, 22.982], [0.676, 1.34, 24.513], [0.674, 4.84, 24.508], [7.075, 10.09, 24.078], [8.26, 6.517, 20.335], [9.501, 8.453, 20.855], [0.355, 3.09, 22.692], [1.828, 10.086, 24.088], [5.928, 8.335, 24.502], [0.356, 10.087, 22.704], [7.966, 3.225, 20.344], [0.39, 4.713, 19.246], [5.922, 4.839, 24.5], [7.148, 6.646, 14.85], [8.364, 4.846, 24.441], [1.72, 2.86, 15.702], [5.436, 1.413, 18.928], [0.868, 1.348, 17.047], [6.971, 8.171, 20.422], [1.827, 6.582, 24.081], [0.273, 8.429, 19.232], [1.893, 8.115, 20.274], [4.486, 1.339, 22.98], [9.328, 9.923, 18.737], [5.924, 1.345, 24.503], [6.509, 9.935, 18.849], [8.041, 4.197, 16.411], [4.495, 8.334, 22.978], [2.349, -0.067, 17.302], [5.602, 10.089, 22.694], [9.455, 1.228, 20.74], [1.827, 3.086, 24.079], [5.609, 6.584, 22.68], [0.525, 9.194, 14.614], [7.493, 9.48, 15.377], [7.369, 0.505, 13.534], [7.424, 2.445, 16.723], [5.33, 0.559, 14.466], [0.555, 4.447, 16.938], [4.139, 2.866, 18.794], [1.516, 6.496, 15.633], [2.108, 5.98, 18.313], [1.458, 1.126, 14.369], [3.609, 0.89, 14.474], [9.406, 0.583, 14.461], [9.956, 6.583, 19.028], [9.348, 7.422, 16.15], [9.432, 9.52, 16.32], [8.78, 1.363, 17.162], [5.917, 1.419, 16.923], [5.754, 8.373, 16.797], [9.299, 5.553, 15.306], [4.473, 7.441, 14.676], [7.336, 2.207, 14.907], [3.899, -0.237, 18.578], [7.427, 6.956, 18.318], [3.454, 2.619, 14.172], [6.304, 8.887, 13.273], [6.084, 8.072, 18.584], [2.364, 7.891, 14.268], [0.946, 8.929, 17.328], [6.173, 8.082, 14.876]]}, "run_times": ["melt and quench of 2 cells with the learned potential PET-MAD, 64 runs (172 atoms): 3,196 to 5,453 s each on 4 vCPUs (AMD EPYC).", "r²SCAN relaxation, 128 runs (172 atoms): 432 to 8,788 s each on 16 vCPUs (AMD EPYC, Intel Xeon).", "HSE06 single point, 4 runs (172 atoms): 599 to 1,943 s each on 16 vCPUs (AMD EPYC, Intel Xeon)."]}